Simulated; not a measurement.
{"formula": "BaSO4", "space_group": "Pnma", "property": "lattice thermal conductivity", "of": {"temperature_K": 600}, "method": {"name": "the phonons' Boltzmann equation with three-phonon, four-phonon and isotope scattering, and wave-like tunnelling between branches, on forces from r²SCAN", "program": "The DFT code, phono3py 4.13 and FourPhonon 1.3, with our own scripts for the force constants", "known_error": "In our tests near 300 K, some in PBEsol, crystals that were too anharmonic for this method or had imaginary modes came out at 0.3 to 4 times the measured value."}, "notes": ["An element's sites are numbered in the order in which the structure lists them.", "Wavevectors q are in the reciprocal axes of the conventional cell.", "The remaining notes are on the crystal's structure and ground state.", "The gap in r²SCAN is typically 20 to 30% too narrow, by our tests."], "caution": "Some of these results are doubtful; see the notes after them.", "values": {"conductivity_W_per_m_K": null}, "structure": {"cell": {"a": 8.905, "b": 5.454, "c": 7.177}, "sites": [["Ba", "4c", 0.1845, 0.25, 0.1577], ["S", "4c", 0.0635, 0.25, 0.6906], ["O", "4c", 0.1851, 0.25, 0.5502], ["O", "4c", 0.4135, 0.25, 0.8942], ["O", "8d", 0.0807, 0.0291, 0.8115]], "relaxed_in": "r²SCAN", "starting_structure": "a calculated one from the Materials Project"}, "ground_state": {"method": "r²SCAN", "program": "dft", "energy_above_hull_meV_per_atom": 0, "magnetic_order": "none"}, "notes_on_the_results": {"notes": ["The conductivity isn't settled, since the calculation gives its phonons a mean width of 20.0% of their frequencies, counting none as over 100%, which is too wide for the method, whose limit is 8%. That width may be the method's error, since the crystal has stiff bonds, with phonons up to 1233 cm⁻¹, and where such bonds swing, as in a molecular ion, this method can overstate four-phonon scattering. Without four-phonon scattering, whose calculated rates are unsure once they are so high, the mean width would be 5.5%. The fitted force constants give no imaginary phonon.", "The solution itself came to 0.68 W/(m K), as a mean over directions. That and the figures below may be far off, and count as no values. In our tests, crystals that were too anharmonic mostly came out at 0.4 to 0.9 times their measured conductivities, but CuI at 4 times. The force constants were fitted to the forces in 58 randomly displaced supercells, with Born charges found by perturbation theory with r²SCAN.", "By direction, the solution came to 0.74 W/(m K) along a, 0.67 along b and 0.64 along c.", "The heat capacity is 2.47 MJ/(m³ K). In displacements as large as classical thermal motion's, the cubic forces are 18% of the harmonic ones. The strongest bonds set that figure, which says little of a loosely held atom. Over all the modes, most of which carry little heat, the phonons' widths are on average 20.0% of their frequencies, and would be 5.5% without four-phonon scattering. Four-phonon collisions make 56% of the scattering of those that carry the heat.", "Half of the heat is carried by phonons below 44 cm⁻¹, and nine tenths below 458, in a spectrum that reaches 1233 and whose widest gap runs from 638 to 978. Half is carried by free paths of over 1.5 nm, in modes that hold 0.75% of the heat capacity. Half is carried by phonons that are faster than 2.1 km/s, and half by those that live longer than 0.69 ps. These medians follow whichever modes still carry the heat, so more scattering can raise them.", "By frequency, in steps of 200 cm⁻¹ from zero, the shares of the heat are 87, 1, 4, 2, 0 and 5%, with 1% above 1200. By branch, counted from the lowest at each wavevector, the first 6 carry 14, 28, 19, 2, 2 and 1%, and the other 66 together 34%.", "These are the 8 modes with the largest shares of the heat on this mesh of 315 wavevectors, each with its number of equivalent wavevectors, its frequency, speed and lifetime, and their joint share: branch 2 at q = (0, 0, 1/7), ×2, 17 cm⁻¹, 2.5 km/s, 10 ps, 4.5%; branch 3 at q = (1/5, 0, 0), ×2, 34 cm⁻¹, 4.5 km/s, 2.3 ps, 3.8%; branch 3 at q = (0, 1/9, 0), ×2, 29 cm⁻¹, 4.1 km/s, 3.2 ps, 3.7%; branch 2 at q = (1/5, 0, 1/7), ×4, 28 cm⁻¹, 2.7 km/s, 3.6 ps, 3.4%; branch 2 at q = (1/5, 0, 0), ×2, 20 cm⁻¹, 2.6 km/s, 6.0 ps, 3.2%; branch 3 at q = (0, 0, 1/7), ×2, 32 cm⁻¹, 4.6 km/s, 2.0 ps, 2.9%; branch 2 at q = (1/5, 1/9, 1/7), ×8, 32 cm⁻¹, 2.7 km/s, 1.5 ps, 2.5%; branch 2 at q = (0, 1/9, 1/7), ×4, 24 cm⁻¹, 2.5 km/s, 3.3 ps, 2.5%. The modes nearest Γ also stand for the longer waves that the mesh misses, so their shares, and those of the lowest frequencies, depend on the mesh. The four-phonon rates are sampled at random, so the lifetime and share of a mode that is scattered mostly that way can be far off.", "It would be 54% higher without four-phonon scattering, the same with one isotope of each element, and the same by relaxation times. Tunnelling between modes gives 72% of it, or 0.49 W/(m K), which is left out of the shares of the heat above. Our own correction for the longest sound waves, which phono3py's mesh samples poorly, gives 4% of the conductivity. In grains of 100 nm, whose walls scatter every phonon, it is 0.67 W/(m K), or 99% as much. Of the heat in those grains, tunnelling aside, half is carried below 45 cm⁻¹ and nine tenths below 460, and the lowest three branches carry 59%. With the bulk crystal's tunnelling, the conductivity within such a grain is 0.72 W/(m K) along a, 0.66 along b and 0.63 along c. Tunnelling isn't calculated again for the mean values without four-phonon scattering, with one isotope of each element and in grains, but is held at 0.49 W/(m K).", "By the fitted force constants, the lowest optical mode at Γ is 50 cm⁻¹, moving the atoms mostly along b, with 80% of its kinetic energy on Ba and 19% on O (10% on O2); and the lowest mode of the waves that double the cell, at q = (0, 0, 1/2), is 30 cm⁻¹, moving the atoms mostly along b, with 62% of its kinetic energy on Ba and 29% on O (13% on O3 and 11% on O2). Under 40 cm⁻¹ the fit can be off by tens of cm⁻¹, and can hide a weak instability.", "At 600 K its phonons are strongly damped. Heat then also shifts their frequencies, which is left out, and can change the value by a third or more. The widths and the four-phonon share may be too high, and the conductivity too low, since the crystal has stiff bonds, with phonons up to 1233 cm⁻¹, and where such bonds swing, as in a molecular ion, this method can overstate four-phonon scattering.", "A separate calculation of its harmonic spectrum, by frozen waves, found no imaginary mode at its own wavevectors.", "The remaining notes are on the crystal's structure and ground state.", "The crystal's relaxation began in space group P2_12_12_1 with 24 atoms in the primitive cell, and ended within 0.03 Å of the higher symmetry of space group Pnma.", "Learned potentials relaxed some other structures of this formula and put them higher, and DFT didn't calculate them, so one may still be lower."]}, "run_times": {"this_property": ["Drawing of randomly displaced supercells: 2 s on 4 vCPUs (AMD EPYC).", "r²SCAN single point, 62 runs: from 8 s (72 atoms, 4 k-points) to 34 s (120 atoms, 6 k-points) on 16 vCPUs (AMD EPYC), summing to 16 min.", "r²SCAN DFPT permittivity and Born charges with their ground state (24 atoms, 36 k-points, further k-points of its own for the field's response): 19 s on 16 vCPUs (AMD EPYC).", "phono3py and FourPhonon, phonon Boltzmann transport with three-phonon scattering and randomly sampled four-phonon processes, after a fit of force constants to given forces (24 atoms, 315 three-phonon q-points): 4.3 min on 16 vCPUs (Intel Xeon).", "Together these used 5.5 vCPU-hours."]}}